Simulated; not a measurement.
{"formula": "Y8NiCu2", "space_group": "C2/m", "property": "magnetic moments under pressure", "method": {"name": "r²SCAN, from cells of slightly less and more volume with the shape and atoms relaxed, at 0 K", "program": "dft", "known_error": "In our tests of r²SCAN on three strongly magnetic metals, the net moment's fall with pressure was within 12% of the measured one in two of them, but three times too small in YFe₂, and in 29 crystals whose d ln m/d ln V was 1 or more, another meta-GGA found no magnetic order in half, and typically differed by a factor of two in the rest."}, "notes": ["The remaining notes are on the crystal's structure and ground state.", "r²SCAN can give a metal moments that are too large, or that the real one lacks, and can choose the wrong order."], "caution": "The crystal's structure or ground state is in some doubt; see the notes after the results.", "values": {"log_moment_slope_with_log_volume": 0.91, "hydrostatic_bulk_modulus_GPa": 52.6}, "structure": {"cell": {"a": 17.383, "b": 5.107, "c": 6.674, "beta": 106.64}, "sites": [["Y", "4i", 0.0891, 0, 0.4406], ["Y", "4i", 0.1673, 0, 0.9771], ["Y", "4i", 0.3002, 0, 0.6712], ["Y", "4i", 0.4655, 0, 0.2064], ["Ni", "2a", 0, 0, 0], ["Cu", "4i", 0.3147, 0, 0.2732]], "relaxed_in": "r²SCAN", "starting_structure": "a guess, made by putting other elements into a known structure and scaling its cell"}, "ground_state": {"method": "r²SCAN", "program": "dft", "energy_above_hull_meV_per_atom": 51, "magnetic_order": "antiferromagnetic", "kind_of_order_is_decided_in_this_method": false}, "notes_on_the_results": {"notes": ["With 2% less and more volume (steps of 0.02 in ln V), and the shape and atoms relaxed, in the same magnetic order, the pressure changes by +1.09 and −1.01 GPa, which is a bulk modulus of 52.6 GPa. Each 1% of volume changes a by 0.36%, b by 0.33% and c by 0.27%, and the angles too.", "The integral of the spin density's size, which is 0.21 μB per atom, changes by −1.97% when squeezed and by +1.67% when stretched, so d ln m/d ln V is 0.91.", "The remaining notes are on the crystal's structure and ground state.", "The magnetic order is undecided, since the lowest states are too close to rank with confidence."]}, "run_times": {"this_property": ["r²SCAN relaxation in a fixed cell, 7 runs (22 atoms, 168 k-points, spin-polarised): from 2.0 min (1 step) to 4.7 min (3 steps) on 16 vCPUs (Intel Xeon), summing to 22 min."]}}